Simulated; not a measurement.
{"material": "HfNi2Si2", "structure_type": "ThCr2Si2 type", "space_group": "I4/mmm (139)", "method": "Plane-wave PAW DFT, on a perfect, fully ordered crystal. r²SCAN, PBEsol and RPBE each relaxed it at 0 K within its space group, and searched its primitive cell for a lower electronic or magnetic state. Each keeps its own lattice. The main method is r²SCAN, whose lattice and moments any further method takes, with no such search. Spin–orbit coupling is left out unless it's named. Each film or square line is a flawless single crystal at 295 K, with the bulk's bands, and with walls that are assumed to scatter every electron diffusely. Grain boundaries, liners, surface states and confinement are left out, so the narrowest widths only show that model's limit. It's solved in the relaxation-time approximation, in which each state takes the transport time of the nearest patch of the Fermi surface in the bulk's full Boltzmann solution for scattering by phonons. A mean is over 192 evenly spread orientations, as for long grains in series.", "lab_check": "This model passed its lab check on elemental metals' films. With diffuse faces the main method differed from 16 measured rises in resistivity of thin single-crystal films, of 6 elemental metals and nearly all from one laboratory, by 39% on average (12 too low), where our limit for passing is 50%, and gave about half of the one magnet's. It differed from 12 less certain values by a factor of 1.5 on average. An earlier study of this model missed a stricter limit on more films. Lines are unchecked. No compound has a firm check.", "conventional_cell_by_method": {"r²SCAN": {"a_A": 3.7226, "c_A": 9.6269}, "PBEsol": {"a_A": 3.7111, "c_A": 9.611}, "RPBE": {"a_A": 3.7801, "c_A": 9.7661}}, "primitive_cell_in_r²SCAN": {"vectors_A": [[-1.8613, 1.8613, 4.8134], [1.8613, -1.8613, 4.8134], [1.8613, 1.8613, -4.8134]], "fractional_sites": [["Hf", 0.0, 0.0, 0.0], ["Si", 0.3805, 0.3805, 0.0], ["Si", 0.6195, 0.6195, 0.0], ["Ni", 0.25, 0.75, 0.5], ["Ni", 0.75, 0.25, 0.5]]}, "largest_difference_from_a_fuller_solution_on_the_Cartesian_axes_at_5_to_20_nm_percent": {"r²SCAN": 1.1, "PBEsol": 1.0, "RPBE": 1.0, "r²SCAN with spin–orbit coupling": 1.1}, "widths_nm": [2, 3, 4, 5, 7, 10, 15, 20, 30, 50], "mean_resistivity_uohm_cm": {"r²SCAN": {"bulk": 13.0, "film": [36.7, 29.5, 25.6, 23.2, 20.4, 18.2, 16.4, 15.5, 14.6, 13.9], "line": [63.8, 47.1, 38.7, 33.6, 27.6, 23.1, 19.6, 17.9, 16.2, 14.8]}, "PBEsol": {"bulk": 12.8, "film": [36.2, 29.1, 25.3, 22.9, 20.1, 17.9, 16.2, 15.3, 14.4, 13.7], "line": [62.9, 46.5, 38.1, 33.1, 27.3, 22.8, 19.4, 17.6, 15.9, 14.6]}, "RPBE": {"bulk": 14.2, "film": [38.8, 31.3, 27.3, 24.8, 21.8, 19.5, 17.7, 16.7, 15.8, 15.1], "line": [66.7, 49.5, 40.7, 35.4, 29.3, 24.6, 21.0, 19.2, 17.5, 16.1]}, "r²SCAN with spin–orbit coupling": {"bulk": 13.2, "film": [37.0, 29.8, 25.9, 23.5, 20.6, 18.4, 16.6, 15.7, 14.8, 14.1], "line": [64.3, 47.5, 39.0, 33.8, 27.9, 23.4, 19.8, 18.1, 16.3, 15.0]}}, "least_and_most_of_the_orientations_tried_in_r²SCAN_uohm_cm": {"film": {"5 nm": [13.6, 30.2], "10 nm": [11.1, 22.6], "20 nm": [9.69, 18.9]}, "line": {"5 nm": [21.0, 45.4], "10 nm": [14.5, 29.9], "20 nm": [11.2, 22.3]}}, "by_top_face_in_r²SCAN_uohm_cm": {"(001), with the current along [100]": {"film": {"5 nm": 28.0, "10 nm": 22.3, "20 nm": 18.9}, "line": {"5 nm": 44.9, "10 nm": 29.6, "20 nm": 22.0}}, "(001), with the current at right angles to [100]": {"film": {"5 nm": 28.0, "10 nm": 22.3, "20 nm": 18.9}, "line": {"5 nm": 44.9, "10 nm": 29.6, "20 nm": 22.0}}, "(100), with the current along [010]": {"film": {"5 nm": 27.0, "10 nm": 21.3, "20 nm": 18.2}, "line": {"5 nm": 44.9, "10 nm": 29.6, "20 nm": 22.1}}, "(100), with the current at right angles to [010]": {"film": {"5 nm": 13.6, "10 nm": 11.1, "20 nm": 9.69}, "line": {"5 nm": 21.0, "10 nm": 14.5, "20 nm": 11.2}}, "(110), with the current along [1-10]": {"film": {"5 nm": 23.6, "10 nm": 19.6, "20 nm": 17.4}, "line": {"5 nm": 34.7, "10 nm": 25.7, "20 nm": 20.6}}, "(110), with the current at right angles to [1-10]": {"film": {"5 nm": 15.3, "10 nm": 11.8, "20 nm": 9.93}, "line": {"5 nm": 21.3, "10 nm": 14.7, "20 nm": 11.4}}, "(101), with the current along [010]": {"film": {"5 nm": 30.2, "10 nm": 22.5, "20 nm": 18.6}, "line": {"5 nm": 45.4, "10 nm": 29.9, "20 nm": 22.3}}, "(101), with the current at right angles to [010]": {"film": {"5 nm": 16.3, "10 nm": 12.6, "20 nm": 10.8}, "line": {"5 nm": 22.0, "10 nm": 15.6, "20 nm": 12.3}}, "(111), with the current along [1-10]": {"film": {"5 nm": 23.3, "10 nm": 19.5, "20 nm": 17.4}, "line": {"5 nm": 34.7, "10 nm": 25.7, "20 nm": 20.6}}, "(111), with the current at right angles to [1-10]": {"film": {"5 nm": 14.9, "10 nm": 11.9, "20 nm": 10.3}, "line": {"5 nm": 22.0, "10 nm": 15.3, "20 nm": 11.9}}}, "mean_resistivity_of_a_10_nm_line": {"range_across_methods_as_percent_of_their_mean": 7.7, "over_copper's_in_the_same_functional": {"r²SCAN": 2.85, "PBEsol": 2.84, "RPBE": 2.84, "r²SCAN with spin–orbit coupling": 2.88}}, "mean_resistivity_of_a_5_nm_line": {"range_across_methods_as_percent_of_their_mean": 6.8, "over_copper's_in_the_same_functional": {"r²SCAN": 2.31, "PBEsol": 2.31, "RPBE": 2.29, "r²SCAN with spin–orbit coupling": 2.33}}, "run_times": ["r²SCAN relaxation of the crystal, with a search for lower electronic states, in the DFT code (5 atoms): 184 s on 32 vCPUs (AMD EPYC).", "PBEsol relaxation of the crystal, with a search for lower electronic states, in the DFT code (5 atoms): 190 s on 32 vCPUs (AMD EPYC).", "RPBE relaxation of the crystal, with a search for lower electronic states, in the DFT code (5 atoms): 133 s on 32 vCPUs (AMD EPYC).", "r²SCAN phonons and phonon-limited resistivity, in the DFT code (5 atoms): 1,029 s on 32 vCPUs (AMD EPYC).", "PBEsol phonons and phonon-limited resistivity, in the DFT code (5 atoms): 96 s on one H100.", "RPBE phonons and phonon-limited resistivity, in the DFT code (5 atoms): 1,130 s on 32 vCPUs (AMD EPYC).", "r²SCAN with spin–orbit coupling phonons and phonon-limited resistivity, in the DFT code (5 atoms): 464 s on one H100."]}